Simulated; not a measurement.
{"formula": "Sr3CaSe4", "space_group": "P4/mmm", "property": "Seebeck coefficient against doping and temperature", "of": {"carriers": "electrons"}, "method": {"name": "Boltzmann equation at a constant relaxation time, on r²SCAN's bands with spin–orbit coupling and without rVV10", "program": "The DFT code and BoltzTraP2 26.3.1", "known_error": "In our only tests with gaps over 1 eV in r²SCAN, on three oxides and TiCoSb, whose gaps reach 2.2 eV, it fell short of all 14 measured coefficients, typically by a third. Our checks add no k-points between the lines that a note describes, so a value can occasionally be off by several times what they show, above all where many bands cross near an edge, as in a supercell."}, "notes": ["Each mass is that of one parabolic band with as many electrons and the same conductivity or Seebeck coefficient.", "The values without an axis are for grains of all orientations side by side.", "While one sign of carrier conducts, the coefficient depends on how the relaxation time changes with energy, and not on its length. The second set of values has scattering in proportion to the density of states, which in doped crystals missed measurements by more, nearly always falling short, and sometimes had the wrong sign.", "The highest power factor is sought among the dopings of 10¹⁷ to 10²¹ per cm³ that give the coefficient the carriers' own sign, and leave the Fermi level within 0.5 eV of the gap.", "Doping only moves the Fermi level in the static crystal's bands, which is crude at 10²¹ per cm³. Phonon drag and polarons are left out, and whether the crystal can be so doped or so heated isn't calculated.", "The remaining notes are on the crystal's structure and ground state.", "The gap in r²SCAN+rVV10 is typically 20 to 30% too narrow, by our tests."], "structure": {"cell": {"a": 4.364, "c": 12.317}, "sites": [["Sr", "1a", 0, 0, 0], ["Sr", "2h", 0.5, 0.5, 0.2532], ["Ca", "1b", 0, 0, 0.5], ["Se", "1c", 0.5, 0.5, 0], ["Se", "1d", 0.5, 0.5, 0.5], ["Se", "2g", 0, 0, 0.2561]], "relaxed_in": "r²SCAN+rVV10", "starting_structure": "a calculated one from the Open Quantum Materials Database"}, "values": {"net_doping_per_cm3": [1e+18, 1e+19, 1e+20, 1e+21], "seebeck_coefficient_microvolt_per_K": {"300 K": [-492, -297, -122, -30], "600 K": [-582, -385, -196, -59], "900 K": [-635, -437, -244, -87]}, "seebeck_coefficient_with_scattering_by_density_of_states_microvolt_per_K": {"300 K": [-446, -252, -88, -15], "600 K": [-536, -339, -155, -34], "900 K": [-588, -390, -200, -54]}, "seebeck_coefficient_by_axis_microvolt_per_K": {"a": {"300 K": [-491, -296, -122, -30], "600 K": [-582, -385, -196, -59], "900 K": [-635, -437, -244, -86]}, "c": {"300 K": [-495, -298, -121, -29], "600 K": [-582, -385, -196, -60], "900 K": [-635, -438, -244, -88]}}, "conductivity_over_relaxation_time_1e18_per_ohm_m_s": {"300 K": [0.071, 0.71, 7.0, 63], "600 K": [0.069, 0.69, 6.8, 63], "900 K": [0.067, 0.67, 6.6, 62]}, "conductivity_over_relaxation_time_by_axis_1e18_per_ohm_m_s": {"a": {"300 K": [0.073, 0.73, 7.1, 65], "600 K": [0.071, 0.7, 7.0, 64], "900 K": [0.069, 0.69, 6.8, 63]}, "c": {"300 K": [0.067, 0.68, 6.7, 61], "600 K": [0.066, 0.66, 6.5, 60], "900 K": [0.064, 0.64, 6.3, 60]}}, "fermi_level_above_the_conduction_band_bottom_eV": {"300 K": [-0.08, -0.02, 0.07, 0.35], "600 K": [-0.22, -0.1, 0.04, 0.35], "900 K": [-0.38, -0.2, 0.0, 0.33]}, "conductivity_mass_in_electron_masses": {"300 K": [0.4, 0.4, 0.4, 0.45], "600 K": [0.41, 0.41, 0.41, 0.45], "900 K": [0.42, 0.42, 0.42, 0.46]}, "seebeck_mass_in_electron_masses": {"300 K": [0.99, 0.99, 0.99, 0.98], "600 K": [0.99, 0.99, 1.0, 1.0], "900 K": [1.0, 1.0, 1.0, 1.0]}, "highest_power_factor_over_relaxation_time_1e10_W_per_m_K2_s": {"300 K": 10, "600 K": 29, "900 K": 51}, "doping_at_that_power_factor_per_cm3": {"300 K": 8e+19, "600 K": 2e+20, "900 K": 4e+20}, "seebeck_coefficient_at_that_power_factor_microvolt_per_K": {"300 K": -134, "600 K": -133, "900 K": -136}, "gap_of_these_bands_eV": 2.46}, "ground_state": {"method": "r²SCAN+rVV10", "program": "dft", "energy_above_hull_meV_per_atom": 16, "magnetic_order": "none"}, "notes_on_the_results": {"notes": ["The bands have a gap of 2.46 eV, against a gap of 2.59 eV without spin–orbit coupling.", "The sums count the calculated bands' states within 1.2 eV of the band edges, with BoltzTraP2's limit on the Fermi function's argument (fd._FD_XMAX) set to 60. For the second set, our script finds the mean squared velocity at each energy in bins of 0.005 meV, on up to eight randomly shifted k-meshes.", "BoltzTraP2 interpolated the bands from 328 k-points that symmetry leaves distinct, and misses further points near the edges by about 1 meV. The crystal's lattice planes lie up to 12.3 Å apart, so each k-point near a band edge was put on a line of 12 across the zone, at right angles to those planes. As a check, the sums were repeated with lines of half as many, and with a Fourier series that is smoother from one line to the next, each time with other random shifts. That changes the given tables of Seebeck coefficients and conductivities by 3% or less, with a coefficient's size taken as at least 86 μV/K and at most 500."]}, "run_times": {"this_property": ["r²SCAN single point, 2 runs (8 atoms): 5 s (36 k-points) and 11 s (243 k-points) on 4 vCPUs (AMD EPYC).", "r²SCAN single point with band energies, 3 runs (8 atoms, 36 k-points): from 6 s (bands at 5 k-points) to 12 s (bands at 40 k-points) on 4 vCPUs (AMD EPYC), summing to 26 s.", "r²SCAN+SOC single point with band energies, 3 runs (8 atoms, 36 k-points): from 18 s (bands at 30 k-points) to 36 s (bands at 84 k-points) on 16 vCPUs (Intel Xeon), summing to 85 s.", "r²SCAN+SOC single point with band energies (8 atoms, 36 k-points, bands at 176 k-points): 5.5 min on 4 vCPUs (Intel Xeon).", "BoltzTraP2, band interpolation and Boltzmann transport, 3 runs (8 atoms, 14 bands): from 12 s to 17 s (both of those: 328 irreducible k-points) on 4 vCPUs (AMD EPYC), summing to 45 s.", "Together these used 50 vCPU-minutes."]}}